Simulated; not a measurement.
{"formula": "Y8Si11", "space_group": "Imm2", "property": "optical response and colour of a metal", "method": {"name": "r²SCAN", "program": "dft", "known_error": "In our tests on 21 metals, its reflectance near 633 nm missed the measured one by 4 percentage points in the median, but by 19 to 28 in copper, TiN and AuAl₂, and in an earlier test by 38 in VN."}, "notes": ["The spectrum is that of independent particles, without local fields or spin–orbit coupling. The free electrons' damping isn't calculated, but taken as 0.1 eV. The transitions between bands are smeared by 0.1 eV, and their lifetimes, which would smooth peaks and dips, are left out.", "A reflectance is a flat surface's at normal incidence, and the colour is that of its mirror reflection in daylight. They and ε are means over polarisations. The film is free-standing and has that mean ε, and the sunlight is AM1.5G. The sphere is far smaller than the wavelength, and a value for a range is a mean over photon energy. The dip is the lowest clear local minimum from 390 to 750 nm, and its place is only rough.", "The lowest plasmon is taken as the first energy at which ε₁ rises through zero with an ε₂ under 2, or under 5 if that zero is sharp. The strongest peak of energy loss can lie far higher. Over 8 eV ε₁ often grazes zero, so the plasmon can be many eV wide, and another zero could have counted. Its energy hasn't been tested against measurement."], "structure": {"cell": {"a": 4.233, "b": 7.671, "c": 24.01}, "sites": [["Y", "2a", 0, 0, 0], ["Y", "2a", 0, 0, 0.2731], ["Y", "2b", 0, 0.5, 0.0046], ["Y", "2b", 0, 0.5, 0.2754], ["Y", "4d", 0, 0.2503, 0.8717], ["Y", "4d", 0, 0.2565, 0.1437], ["Si", "2a", 0, 0, 0.3973], ["Si", "2a", 0, 0, 0.5912], ["Si", "2a", 0, 0, 0.6893], ["Si", "2b", 0, 0.5, 0.3993], ["Si", "2b", 0, 0.5, 0.6805], ["Si", "4d", 0, 0.247, 0.4595], ["Si", "4d", 0, 0.256, 0.747], ["Si", "4d", 0, 0.2968, 0.5587]], "relaxed_in": "r²SCAN", "starting_structure": "a calculated one from the Open Quantum Materials Database"}, "values": {"unscreened_plasma_energy_of_free_electrons_eV": 2.59, "least_unscreened_plasma_energy_over_polarisations_eV": 1.83, "polarisation_of_plasmon_and_onset": "along b", "lowest_plasmon_eV": 15.61, "interband_onset_eV": null, "reflectance_percent": {"450 nm": 45, "550 nm": 53, "633 nm": 57, "650 nm": 57}, "permittivity_at_633_nm": {"ε1": 0.34, "ε2": 23}, "dip_in_reflectance": {"wavelength_nm": 420, "reflectance_percent": 44}, "interband_ε2": {"0.5 eV": 57, "0.75 eV": 38, "1 eV": 25, "1.25 eV": 23, "1.5 eV": 27, "2 eV": 23, "3 eV": 13, "5 eV": 11}, "colour_CIELAB": {"L*": 78, "a*": 0, "b*": 8, "C*": 8}, "sunlight_absorbed_by_an_opaque_piece_percent": 46, "daylight_through_a_10_nm_film_percent": 23, "width_of_hyperbolic_range_eV": 0.0, "absorption_of_a_small_sphere_in_water_um2_per_um3": {"400 to 700 nm": 15, "700 to 1350 nm": 4.6}, "mean_interband_ε2_from_800_to_2500_nm": 31}, "ground_state": {"method": "r²SCAN", "program": "dft", "energy_above_hull_meV_per_atom": 4, "magnetic_order": "none"}, "notes_on_the_results": {"notes": ["The free electrons' plasma energy is 2.59 eV (2.3 along a, 3.3 along b and 1.8 along c). The plasmon is given for light polarised along b, where the crystal conducts best. That polarisation's ε₁ first rises through zero at 1.05 eV, but with an ε₂ of 26 that is too damped to count as a plasmon. The lowest zero that is sharp, or has little loss, is the plasmon at 15.61 eV.", "For light polarised along b, the ε₂ of the transitions between bands is already over 1 at 0.3 eV, the lowest energy that is looked at, so no onset is given. A clear window, in which it stays under 1 just above the plasmon, is looked for only where the plasmon lies under 5 eV.", "At 633 nm, by axis, ε is 8.7 + 21i along a, −5.3 + 23i along b and −2.4 + 26i along c. Depending on the polarisation, it reflects 50% along a, 61% along b and 59% along c, a contrast of 10 points by the unrounded values.", "The absorption of a small sphere of it in water has no strong, clear peak between 0.5 and 5 eV, but rises to 50 μm² per μm³ by 5 eV. The sphere's plasmon needs ε₁ near −3.5 and a small ε₂.", "From 3.41 eV to 5.00 eV, ε₁ is negative for one polarisation and positive for another, and that is the widest of several such stretches. But to count as hyperbolic it has to be larger in size than ε₂ in both, and no such range is 0.05 eV wide. Within that stretch it comes nearest at 3.93 eV, where ε is 2.7 + 12i along a, −3.8 + 16i along b and 0.34 + 14i along c."]}, "run_times": {"this_property": ["r²SCAN single point with independent-particle optics (19 atoms, 200 k-points, 151 empty bands): 21 min on 16 vCPUs (AMD EPYC)."]}}